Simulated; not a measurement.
{"formula": "Mn2NbTe3", "space_group": "P2_1/m", "property": "relaxed structure and formation energy", "method": {"name": "r²SCAN+rVV10", "program": "dft", "known_error": "On layered crystals in our tests, it missed measured formation enthalpies by 0.08 eV per atom and volumes by 1.9% on average. Its competing phases and elements may have used any of our builds. Put on one zero, their energies agreed within 0.13 meV per atom in nine of ten, but about one magnetic run in fifty ended in another state."}, "notes": ["The values with spin–orbit coupling rest on a further run, with no atom moved and the spins started along c. All the others leave it out.", "The hull is built from a list of measured and predicted phases of these elements, in the same method. Most of those were relaxed by a learned potential and then loosely by DFT, which in a few left the potential's cell as it was.", "In our tests the cohesive energies of 22 transition metals missed by 0.4 eV per atom on average, and a compound carries its elements' errors in proportion.", "A label such as Mn1 counts that element's sites, in the structure's order.", "The formation energy is relative to antiferromagnetic δ-Mn (lower in r²SCAN+rVV10 than its usual form), bcc Nb and trigonal Te.", "Our list of phases has no other structure of this formula, so none was compared.", "Its gap is called direct or indirect in the zone of the magnetic cell, which is twice as large as the crystal's primitive cell and folds its bands.", "Its band edges weren't searched for again with spin–orbit coupling, so its gap with that may be too wide. Its two gaps alone don't show whether spin–orbit coupling has inverted the bands.", "r²SCAN+rVV10 can choose the wrong magnetic order, or give one to a crystal that really has none."], "caution": "Some of these results are doubtful; see the notes after them.", "structure": {"cell": {"a": 7.523, "b": 4.209, "c": 10.45, "beta": 104.65}, "sites": [["Mn", "2e", 0.0641, 0.25, 0.4255], ["Mn", "2e", 0.6113, 0.25, 0.0885], ["Nb", "2e", 0.1567, 0.25, 0.6909], ["Te", "2e", 0.5452, 0.25, 0.8205], ["Te", "2e", 0.7232, 0.25, 0.4803], ["Te", "2e", 0.9777, 0.25, 0.1638]], "relaxed_in": "r²SCAN+rVV10", "before_relaxation": {"source": "a calculated one from the Alexandria database", "space_group": "P2_1/m", "cell": {"a": 8.035, "b": 3.757, "c": 10.763, "beta": 107.22}, "sites": [["Mn", "2e", 0.0321, 0.25, 0.4363], ["Mn", "2e", 0.6174, 0.25, 0.0921], ["Nb", "2e", 0.205, 0.25, 0.6982], ["Te", "2e", 0.5675, 0.25, 0.8308], ["Te", "2e", 0.7255, 0.25, 0.4915], ["Te", "2e", 0.9619, 0.25, 0.1805]]}}, "values": {"formation_energy_eV_per_atom": -0.456, "energy_above_hull_meV_per_atom": 93, "cohesive_energy_eV_per_atom": 3.99, "band_gap_eV": 0.18, "gap_is_direct": false, "least_direct_gap_eV": 0.43, "density_g_per_cm3": 6.07, "volume_Å3_per_atom": 26.68, "magnetic_order": "antiferromagnetic", "kind_of_order_is_decided_in_this_method": true, "net_moment_μB_per_formula_unit": 0.0, "formation_energy_with_spin_orbit_eV_per_atom": -0.447, "band_gap_with_spin_orbit_eV": 0.1, "dimensions_of_bonding": 2, "is_polar": false, "nearest_neighbours_Å": {"Mn–Te": 2.65, "Mn–Nb": 2.68}, "neighbours": {"Mn1": "4 Te (1 at 2.65, 2 at 2.68 and 1 at 2.77 Å), 3 Nb (1 at 2.68 and 2 at 2.77 Å) and 2 Mn at 2.92 Å [MnTe₄ tetrahedron, angles 102 to 115°]", "Mn2": "4 Te (1 at 2.67, 2 at 2.70 and 1 at 2.72 Å), 2 Mn at 3.01 Å and 2 Nb at 3.28 Å [MnTe₄ tetrahedron, angles 102 to 114°]", "Nb": "5 Mn (1 at 2.68, 2 at 2.77 and 2 at 3.28 Å) and 5 Te (1 at 2.89, 2 at 2.92 and 2 at 3.04 Å) [1 more Te at 3.44 Å]", "Te1": "3 Mn (2 at 2.70 and 1 at 2.72 Å) and 1 Nb at 2.89 Å", "Te2": "3 Mn (2 at 2.68 and 1 at 2.77 Å) and 2 Nb at 3.04 Å", "Te3": "2 Mn at 2.65 and 2.67 Å and 2 Nb at 2.92 Å"}, "lowest_mixture_of_other_formulas": [{"formula": "MnTe", "space_group": "P4/nmm", "share_of_atoms": 0.667, "formation_energy_eV_per_atom": -0.568, "structure_is_from": "our own calculations"}, {"formula": "Nb9Te8", "space_group": "P1", "share_of_atoms": 0.236, "formation_energy_eV_per_atom": -0.492, "structure_is_by_analogy": true}, {"formula": "Nb3Te4", "space_group": "P6_3/m", "share_of_atoms": 0.097, "formation_energy_eV_per_atom": -0.561, "structure_is_from": "the Materials Project"}], "energy_above_that_mixture_meV_per_atom": 93}, "notes_on_the_results": {"notes": ["DFT reaches this structure both by itself and after a learned potential has taken the relaxation's first steps. No distortion of lower symmetry was looked for, except any that an order of spins or orbitals brings, so the crystal may be unstable against one.", "Through its 4 Te, Mn1 shares edges with 2 Mn and 3 Nb, and corners with 3 Mn (Mn–Te–Mn 104 to 106°) and 2 Nb. Through its 4 Te, Mn2 shares edges with 2 Mn and 2 Nb, and corners with 3 Mn (Mn–Te–Mn 102 to 106°) and 1 Nb. Through its 5 Te, Nb shares edges with 5 Mn and 2 Nb, and corners with 3 Mn.", "The strongest bonds, judged by their lengths, form layers, and the shortest contact between those is Te–Te at 4.07 Å.", "The MnTe in the mixture lies 12 meV per atom below its usual form, which is in space group P6_3/mmc (COD 1537607).", "Calculated moments can open a gap as narrow as this crystal's in one that is really a metal, as r²SCAN's do in TaSe₂, though a real gap may also be wider."]}, "run_times": {"relaxation_and_ground_state": ["The learned potential PET-OMat, first guess at the structure, which DFT may not use (12 atoms): 12 s on 4 vCPUs (Intel Xeon).", "r²SCAN+rVV10 single point, 2 runs (12 atoms, 36 k-points, spin-polarised): 67 s to 1.9 min each on 4 vCPUs.", "r²SCAN+rVV10 single point, 2 runs (12 atoms, 144 k-points, spin-polarised, light settings): 27 to 41 s each on 16 vCPUs (AMD EPYC).", "r²SCAN+rVV10 relaxation, 10 runs (spin-polarised): from 11 s (12 atoms, 48 k-points, 2 steps) to 1.9 min (12 atoms, 120 k-points, 13 steps) on 16 vCPUs, summing to 7.6 min.", "r²SCAN+rVV10 single point, 34 runs (spin-polarised, light settings): from 13 s (12 atoms, 160 k-points) to 48 s (12 atoms, 144 k-points) on 16 vCPUs, summing to 14 min.", "r²SCAN+rVV10 single point with band energies, 4 runs (24 atoms, spin-polarised): from 25 s (24 k-points, bands at 13 k-points) to 83 s (60 k-points, bands at 83 k-points) on 16 vCPUs (AMD EPYC), summing to 3.1 min.", "r²SCAN+rVV10+SOC single point with band energies (24 atoms, 24 k-points, bands at 13 k-points): 89 s on 16 vCPUs (AMD EPYC).", "Together these used 7.4 vCPU-hours."]}}